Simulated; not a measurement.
{"reaction": "SbH2(NEt2) → SbH2 + NEt2", "what": "Loss of NEt2 from (diethylamido)dihydridoantimony as a radical, in the gas", "ligands": {"NEt2": "diethylamido"}, "about": "Each species is calculated as one uncharged molecule in vacuum, in its lowest form found, whatever its form in a real solid, liquid or vapour. Molecules are chosen to fill series, and some have never been made.", "series": ["Loss of NEt2 from MH2(NEt2) as a radical, in the gas", "Loss of X from SbH2X as a radical, in the gas", "Loss of NEt2 from Sb(NEt2)Z2 as a radical, in the gas"], "method": {"program": "The DFT code, in Gaussian basis sets, with all electrons and scalar relativity (X2C).", "structures": "Shapes, conformers and spins were searched with the learned potential OrbMol-v2. The lowest few of each spin were then relaxed in PBE0-D3(BJ), which also gave the harmonic vibrations. That used x2c-TZVPPall on C and H, and the energies' basis on other atoms.", "energies": "Single points on those structures, each with a search for lower electronic states, in x2c-TZVPPall (quadruple zeta from K on) with added diffuse functions, and with no counterpoise correction. Open shells are unrestricted, and so is a singlet where that lowers it. Each species has the spin that is lowest in ωB97M-V, which is the main method. ωB97M(2) is a double hybrid.", "CCSD(T)": "On restricted Hartree–Fock orbitals, in x2c-TZVPPall, plus MP2's change on going to x2c-QZVPPall with added diffuse functions. Hf to Hg instead have cc-pwCVTZ-PP and cc-pwCVQZ-PP, with core potentials. The valence is correlated, with any shells just under it, and the rest is frozen. It isn't extrapolated to a complete basis.", "thermal_terms": "An ideal gas at 1 bar, of rigid rotors with PBE0-D3(BJ)'s unscaled harmonic vibrations. The entropy of modes under about 100 cm⁻¹ is damped by Grimme's formula. Only one conformer counts, so entropies and free energies of floppy molecules are rough. All the methods share these terms, and the spin–orbit shift.", "charges_and_bond_orders": "Intrinsic charges and spin populations come from the DFT code's own form of intrinsic atomic orbitals, and bond orders are Wiberg–Mayer indices in similar orbitals.", "spin_orbit_coupling": "Its shift is that of self-consistent two-component PBE0, in a triple-zeta basis with spin–orbit core potentials on heavy atoms. A light degenerate radical has its first-order lowering instead, and a free F, Cl or Br atom has its hydride's shift plus that lowering (an atom's from the DFT code's built-in PBE atom)."}, "check_against_measurements": "This reaction counts as unchecked, as the check had too few cases like it. On 36 measured main-group bond enthalpies (nearly all to H, halogens or alkyls, and none of them to Ga or In), ωB97M-V is off by a mean of 10 kJ/mol (3.1%), and passes the marks that were set beforehand.", "check_of_the_search": "Of 139 random reactions that were searched again, with 2.5 times the effort and other random starts, 0 of 263 species and 2 of 32 saddles came out over 4 kJ/mol lower. The largest fall in a barrier was 41 kJ/mol (13%). The reaction enthalpies moved by a mean of 0.1 kJ/mol (0.04%). That leaves out 1 whose repeat hadn't ended.", "products_less_reactants": {"enthalpy_at_298_K_kJ_per_mol": {"ωB97M-V": 194.2, "PBE0-D3(BJ)": 187.7, "r²SCAN-D4": 172.9, "ωB97M(2)": 205.8, "CCSD(T)": 202.7}, "agreement": "The 5 values agree on its sign. They span 33 kJ/mol, or 17% of ωB97M-V's.", "its_parts_kJ_per_mol": {"ωB97M-V electronic energy": 209.2, "spin–orbit shift": -0.9, "PBE0-D3(BJ) zero-point energy": -18.8, "heating to 298 K": 4.7}, "PBE0-D3(BJ)_entropy_at_298_K_J_per_mol_K": 172, "ωB97M-V_Gibbs_energy_at_1_bar_kJ_per_mol": {"298 K": 143, "500 K": 108, "700 K": 75}, "D3(BJ)_dispersion's_part_of_PBE0's_value_kJ_per_mol": 17.1}, "the_broken_bond_in_PBE0-D3(BJ)": {"ligand": "NEt2", "distances_Å": {"Sb–N": 2.036}, "bond_order": 0.88, "relaxed_force_constant_N_per_m": 246, "ligand's_intrinsic_charge_e": -0.32, "ligand's_Bader_charge_e": -0.5, "electronic_energy_to_part_the_unrelaxed_fragments_kJ_per_mol": 215, "their_relaxation_afterwards_kJ_per_mol": {"the rest": 0, "the ligand": -13}}, "ceilings_on_the_rate": {"method": "A rough ceiling, as no path was searched: the equilibrium constant, times the rate at which the two products would rejoin if every collision of hard spheres 5 Å across did so, and at most kT/h. A barrier to rejoining, a change of spin or the need to line up makes the real rate lower, perhaps by powers of ten. It's the forward rate alone, in the high-pressure limit, so a small molecule at a reactor's pressure can be far slower, and a surface far faster. The rates aren't checked against measurements, and an error of 10 kJ/mol changes one 8-fold at 300 °C. The methods share their entropies, whose error can be tenfold too, and isn't in the spread.", "200 °C": {"log10_of_the_rate_per_s": {"ωB97M-V": -2.7, "PBE0-D3(BJ)": -2.0, "r²SCAN-D4": -0.4, "ωB97M(2)": -4.0, "CCSD(T)": -3.7}, "spread_across_methods_in_powers_of_ten": 3.6, "in_ωB97M-V": {"set_by": "the products' parting", "ΔH_kJ_per_mol": 193, "log10_of_the_prefactor_of_exp(−ΔH/RT)_per_s": 18.7}}, "300 °C": {"log10_of_the_rate_per_s": {"ωB97M-V": 1.0, "PBE0-D3(BJ)": 1.6, "r²SCAN-D4": 2.9, "ωB97M(2)": -0.1, "CCSD(T)": 0.2}, "spread_across_methods_in_powers_of_ten": 3.0, "in_ωB97M-V": {"set_by": "the products' parting", "ΔH_kJ_per_mol": 193, "log10_of_the_prefactor_of_exp(−ΔH/RT)_per_s": 18.5}}, "400 °C": {"log10_of_the_rate_per_s": {"ωB97M-V": 3.5, "PBE0-D3(BJ)": 4.0, "r²SCAN-D4": 5.2, "ωB97M(2)": 2.6, "CCSD(T)": 2.9}, "spread_across_methods_in_powers_of_ten": 2.6, "in_ωB97M-V": {"set_by": "the products' parting", "ΔH_kJ_per_mol": 192, "log10_of_the_prefactor_of_exp(−ΔH/RT)_per_s": 18.4}}}, "species": [{"species": "SbH2(NEt2)", "name": "(diethylamido)dihydridoantimony", "formula": "C4H12NSb", "spin": "singlet", "starts_relaxed": {"by the learned potential": 40, "by DFT, until clearly higher": 3}, "in_PBE0-D3(BJ)": {"bonds_to_the_centre": [{"ligand": "H", "count": 1, "distances_Å": {"Sb–H": 1.711}, "bond_order": 0.95, "relaxed_force_constant_N_per_m": 222, "ligand's_intrinsic_charge_e": -0.11}, {"ligand": "H", "count": 1, "distances_Å": {"Sb–H": 1.726}, "bond_order": 0.93, "relaxed_force_constant_N_per_m": 206, "ligand's_intrinsic_charge_e": -0.13}, {"ligand": "NEt2", "count": 1, "distances_Å": {"Sb–N": 2.036}, "bond_order": 0.88, "relaxed_force_constant_N_per_m": 246, "ligand's_intrinsic_charge_e": -0.32}], "angles_degrees": {"H–Sb–H": [90], "H–Sb–N": [96, 98]}, "centre's_charge_e": {"intrinsic": 0.56, "Bader": 1.19}, "dipole_moment_D": 0.72, "highest_filled_level_eV": -6.19, "orbital_gap_eV": 5.72, "zero_point_energy_kJ_per_mol": 399.8, "entropy_at_298_K_J_per_mol_K": 399, "strongest_harmonic_infrared_bands_[cm⁻¹,km/mol]": [[1220, 63], [1885, 189], [1952, 180], [2955, 59], [3128, 73]], "atoms_Å": "Sb 0.000 0.000 0.000; H 0.795 -0.975 1.159; H 1.314 -0.224 -1.097; C -2.164 -0.432 -2.810; C -2.391 -0.964 -1.401; N -1.216 -1.470 -0.712; C -0.646 -2.653 -1.332; C 0.223 -3.465 -0.395; H -3.101 -0.078 -3.245; H -1.760 -1.202 -3.470; H -1.461 0.406 -2.803; H -2.835 -0.175 -0.786; H -3.129 -1.775 -1.437; H -1.489 -3.276 -1.657; H -0.071 -2.417 -2.241; H -0.321 -3.709 0.519; H 1.130 -2.926 -0.116; H 0.528 -4.394 -0.880"}}, {"species": "SbH2", "name": "antimony dihydride", "formula": "H2Sb", "spin": "doublet", "⟨S²⟩_in_ωB97M-V": 0.754, "starts_relaxed": {"by the learned potential": 8, "by DFT, until clearly higher": 3}, "in_PBE0-D3(BJ)": {"bonds_to_the_centre": [{"ligand": "H", "count": 2, "distances_Å": {"Sb–H": 1.712}, "bond_order": 0.99, "relaxed_force_constant_N_per_m": 225, "ligand's_intrinsic_charge_e": -0.09}], "angles_degrees": {"H–Sb–H": [90]}, "centre's_charge_e": {"intrinsic": 0.17, "Bader": 0.66}, "centre's_intrinsic_spin_population": 1.05, "dipole_moment_D": 0.24, "highest_filled_level_eV": -6.38, "orbital_gap_eV": 3.27, "zero_point_energy_kJ_per_mol": 28.4, "entropy_at_298_K_J_per_mol_K": 235, "strongest_harmonic_infrared_bands_[cm⁻¹,km/mol]": [[839, 34], [1955, 329]], "atoms_Å": "Sb 0.000 0.000 0.000; H -0.379 -0.362 1.630; H 1.387 -0.999 0.090"}}, {"species": "NEt2", "name": "diethylaminyl radical", "formula": "C4H10N", "smiles": "CC[N]CC", "spin": "doublet", "⟨S²⟩_in_ωB97M-V": 0.754}], "run_times": ["search over shapes, conformers and spins, with the learned potential OrbMol-v2, 3 runs (3 to 18 atoms): 14 to 119 s each on 4 vCPUs (AMD EPYC).", "PBE0-D3(BJ) relaxations and vibrations, in the DFT code (18 atoms): 263 s on 8 vCPUs (AMD EPYC).", "single points in four functionals, with PBE0's charges and bond orders, in the DFT code (18 atoms): 84 s on 8 vCPUs (AMD EPYC).", "PBE0-D3(BJ) relaxations and vibrations, in the DFT code, 2 runs (3 to 15 atoms): 41 to 48 s each on 4 vCPUs (AMD EPYC).", "single points in four functionals, with PBE0's charges and bond orders, in the DFT code, 2 runs (3 to 15 atoms): 16 to 64 s each on 4 vCPUs (AMD EPYC).", "PBE0 single points without and with spin–orbit coupling, in the DFT code, 3 runs (3 to 18 atoms): 6 to 57 s each on 4 vCPUs (AMD EPYC).", "CCSD(T) in a triple-zeta basis, and MP2 in a quadruple-zeta one, in the DFT code, 2 runs (15 to 18 atoms): 129 to 152 s each on 16 vCPUs (AMD EPYC).", "CCSD(T) in a triple-zeta basis, and MP2 in a quadruple-zeta one, in the DFT code (3 atoms): 6 s on 4 vCPUs (AMD EPYC).", "PBE0-D3(BJ) single points of the two unrelaxed fragments, in the DFT code (15 atoms): 15 s on 4 vCPUs (AMD EPYC)."]}